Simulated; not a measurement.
{"formula": "TiTaIrPt", "space_group": "I-4m2", "property": "magnetic ground state among collinear orders", "method": {"name": "r²SCAN", "program": "dft", "known_error": "On metals with no moment on V to Ni or in an f shell in our tests, it told rightly whether a magnet has a net moment or is an antiferromagnet in 4 of 7, gave moments to 7 of 18 that have no magnetic order, and made weak magnets' moments several times too large. Its competing phases and elements may have used any of our builds. Put on one zero, their energies agreed within 0.13 meV per atom in nine of ten, but about one magnetic run in fifty ended in another state."}, "notes": ["The moments are spins alone, and a site's is that within a sphere whose radius is about 0.4 of its atom's shortest bond.", "The values with spin–orbit coupling rest on a further run, with no atom moved and the spins started along c. All the others leave it out."], "caution": "Some of these results are doubtful; see the notes after them.", "structure": {"cell": {"a": 4.015, "c": 7.7}, "sites": [["Ti", "2a", 0, 0, 0], ["Ta", "2b", 0, 0, 0.5], ["Ir", "2c", 0, 0.5, 0.25], ["Pt", "2d", 0, 0.5, 0.75]], "relaxed_in": "r²SCAN", "starting_structure": "a calculated one from the Alexandria database"}, "values": {"magnetic_order": "antiferromagnetic", "kind_of_order_is_decided_in_this_method": false, "net_moment_μB_per_formula_unit": 0.0, "site_moments_μB": {"Ti": [0.28, -0.28]}, "with_spin_orbit": {"sizes_of_spin_moments_μB": {"Ti": 0.36}}, "without_it_on_the_same_k_points": {"sizes_of_spin_moments_μB": {"Ti": 0.35}}, "list_of_orders": [{"order": "the ground state's order (spins opposed in half of the Ti–Ti pairs at 4.01 Å)", "energy_meV_per_magnetic_atom": -2.4}, {"order": "no moments", "energy_meV_per_magnetic_atom": 0}]}, "ground_state": {"method": "r²SCAN", "program": "dft", "energy_above_hull_meV_per_atom": 50}, "notes_on_the_results": {"notes": ["By their coarse meshes of k-points, the list's energies can be several meV off.", "The magnetic order is undecided, since the lowest states are too close to rank with confidence. The values are for one of them. Spins are opposed in half of the Ti–Ti pairs at 4.02 Å and in half at 4.78 Å. The spins form alternating (101) layers, 3.6 Å apart. Only some starts reach its moments, and DFT often gives such a metal moments that the real one lacks, so this one's may not be real.", "This is the lowest state found from six collinear starts. The list's distances and energies, per Ti, are from rougher runs with fewer k-points, on the structure relaxed from parallel spins. With the two compared states relaxed and with the full k-points, this state lies 1.1 meV per Ti below the state without moments."]}}